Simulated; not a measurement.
{"formula": "CoNi2Cu2", "space_group": "P-3m1", "property": "orbital make-up of the electronic states", "method": {"name": "r²SCAN, with Löwdin's projections of the states", "program": "our DFT code", "known_error": "In our tests on 61 crystals, our DFT code and VASP agreed within 0.05 eV on a centre and 1 point on a share nine times in ten, but another choice of orbitals often changes a share by 10 to 60% of itself, and typically moves a centre by 0.1 eV, or by 0.3 for an early metal's d and 0.7 for a metal's p."}, "notes": ["Our DFT code projects the states on free atoms' orbitals, made orthogonal by Löwdin's method, and our own script averages over energy, so counts and shares are approximate.", "A shell's centre is the mean energy of the middle 80% of its filled states, over all its element's atoms, and its marks are the means around their 10% and 90% points. Its count includes its share of the bonds, so a formally empty shell has one too.", "Energies are from the Fermi level, and states are counted down to −12 eV. A shell may have gaps between its marks, so its centre is a mean and needn't be a level. Weight in a distant band can pull a mark far out, and the centre too.", "Densities of states are of both spins, and are converged to about 5%, except beside narrow peaks and in dips. Those at the Fermi level are averaged over about 0.1 eV, so beside a steep edge they take in its tail.", "The rest of the states lies in shells that aren't named, such as most elements' outer s, or in no orbital, as between the atoms. Most metals' empty p shells aren't projected on, so their neighbours' counts and shares take in part of that weight.", "The remaining notes are on the crystal's structure and ground state.", "r²SCAN puts the magnetic metals Cr, Fe and Co too low in energy beside many of their compounds, so one that has been made can seem unstable, most of all where that element is among its competing phases.", "r²SCAN can give a metal moments that are too large, or that the real one lacks, and can choose the wrong order."], "caution": "The crystal's structure or ground state is in some doubt; see the notes after the results.", "structure": {"cell": {"a": 2.478, "c": 10.25}, "sites": [["Co", "1a", 0, 0, 0], ["Ni", "2d", "1/3", "2/3", 0.1949], ["Cu", "2d", "1/3", "2/3", 0.6024]], "relaxed_in": "r²SCAN", "starting_structure": "a calculated one from the Alexandria database"}, "values": {"filled_shells": {"Co 3d": {"electrons_per_atom": 7.7, "centre_eV": -3.0, "lower_mark_eV": -5.1, "upper_mark_eV": -0.9}, "Ni 3d": {"electrons_per_atom": 8.8, "centre_eV": -2.21, "lower_mark_eV": -4.2, "upper_mark_eV": -0.8}, "Cu 3d": {"electrons_per_atom": 9.8, "centre_eV": -3.1, "lower_mark_eV": -4.7, "upper_mark_eV": -1.6}}, "states_at_the_fermi_level_per_eV_per_atom": 0.75, "mean_states_per_eV_per_atom_in_ranges_from_the_fermi_level": {"−1.5 to 0 eV": 1.29, "−0.3 to 0 eV": 0.75, "0 to 0.3 eV": 0.88, "0 to 1.5 eV": 0.62}, "shares_at_the_fermi_level_percent": {"Ni 3d": 48, "Co 3d": 28, "Cu 3d": 6, "the rest": 18}, "states_at_the_fermi_level_per_eV_per_atom_of_its_element": {"Co 3d": 1.04, "Ni 3d": 0.89, "Cu 3d": 0.12}}, "ground_state": {"method": "r²SCAN", "program": "our DFT code", "energy_above_hull_meV_per_atom": 36, "magnetic_order": "ferromagnetic", "kind_of_order_is_decided_in_this_method": false}, "notes_on_the_results": {"notes": ["Within 1.5 eV of the Fermi level the density of states, per eV and atom and averaged over about 0.1 eV, is highest (2.71) at −1.35 eV. Within 1.5 eV of the Fermi level it is lowest (0.30) at the upper end of that range.", "The remaining notes are on the crystal's structure and ground state.", "The magnetic order is undecided, since the lowest states are too close to rank with confidence."]}, "run_times": {"this_property": ["Our DFT code, r²SCAN single point with density of states (5 atoms, 1,024 k-points, 6,300-point k-mesh for the density of states, spin-polarised): 25 s on 16 vCPUs (AMD EPYC)."]}}